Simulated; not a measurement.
{"formula": "BaZnV2O7", "space_group": "P2_1/c", "property": "elastic stiffness", "method": {"name": "r²SCAN, from the stresses under strains of about 1% with the atoms relaxed, at 0 K", "program": "dft", "known_error": "In our tests of r²SCAN on semiconductors and insulators without moments, the bulk modulus was typically 6% from the measured one (167 crystals), and the shear modulus 4%, mostly too high (57)."}, "notes": ["The constants are the independent ones, in Voigt's notation, with x along a and y in the plane of a and b.", "The first three moduli are a polycrystal's, as Hill's means of Reuss's and Voigt's bounds, and they give the sound speeds and the Debye temperature. The hydrostatic bulk modulus is a single crystal's, in the limit of zero pressure. The minimum conductivity is Cahill's estimate of what vibrations alone would carry in the same solid fully disordered, at high temperature, and isn't the crystal's.", "An elastically stable crystal can still have unstable vibrations.", "The remaining notes are on the crystal's structure and ground state.", "In our tests on thirteen oxides of pentavalent V, the gap in r²SCAN was from 13% narrower than the measured one to 30% wider, and more often wider."], "caution": "The crystal's structure or ground state is in some doubt; see the notes after the results.", "structure": {"cell": {"a": 5.561, "b": 15.182, "c": 8.762, "beta": 122.33}, "sites": [["Ba", "4e", 0.069, 0.2161, 0.353], ["Zn", "4e", 0.0728, 0.5494, 0.867], ["V", "4e", 0.4161, 0.0631, 0.2134], ["V", "4e", 0.4165, 0.6323, 0.6668], ["O", "4e", 0.2185, 0.1421, 0.7099], ["O", "4e", 0.2222, 0.5534, 0.1311], ["O", "4e", 0.2397, 0.053, 0.3216], ["O", "4e", 0.2694, 0.7156, 0.5234], ["O", "4e", 0.2976, 0.6369, 0.808], ["O", "4e", 0.312, 0.5268, 0.5581], ["O", "4e", 0.3495, 0.1616, 0.1201]], "relaxed_in": "r²SCAN", "starting_structure": "a calculated one from the Materials Project"}, "values": {"bulk_modulus_GPa": 52.5, "shear_modulus_GPa": 22.7, "young_modulus_GPa": 59.6, "poisson_ratio": 0.31, "elastically_stable": true, "elastic_constants_GPa": {"C11": 111, "C12": 55.7, "C13": 13.0, "C22": 118, "C23": 36.1, "C33": 71.0, "C44": 19.2, "C55": 18.9, "C66": 18.6, "C15": -0.5, "C25": -4.7, "C35": 6.7, "C46": -2.2}, "density_g_per_cm3": 4.43, "hydrostatic_bulk_modulus_GPa": 48.3, "bulk_modulus_bounds_GPa": [48.3, 56.7], "shear_modulus_bounds_GPa": [21.1, 24.4], "universal_anisotropy_index": 0.95, "bulk_over_shear_modulus": 2.31, "young_moduli_along_x_y_z_GPa": [84.2, 74.9, 56.2], "linear_compressibilities_along_x_y_z_per_TPa": [6.92, 1.2, 12.6], "longitudinal_sound_speed_km_per_s": 4.33, "transverse_sound_speed_km_per_s": 2.27, "mean_sound_speed_km_per_s": 2.53, "debye_temperature_K": 312, "minimum_lattice_thermal_conductivity_W_per_m_K": 0.84}, "ground_state": {"method": "r²SCAN", "program": "dft", "energy_above_hull_meV_per_atom": 0, "magnetic_order": "none"}, "notes_on_the_results": {"notes": ["The remaining notes are on the crystal's structure and ground state.", "Learned potentials relaxed some other structures of this formula and put them higher, and DFT didn't calculate them, so one may still be lower."]}, "run_times": {"this_property": ["r²SCAN relaxation in a fixed cell for the elastic constants, 9 runs (44 atoms, 30 k-points): from 29 s (3 steps) to 66 s (7 steps) on 16 vCPUs (AMD EPYC), summing to 7.9 min."]}}